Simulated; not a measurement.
{"formula": "Ba2GdCl7", "space_group": "P2_1/c", "property": "electronic permittivity and Born charges", "method": {"name": "HSE06 perturbation theory, with the ions held, on the structure from r²SCAN+rVV10, in its magnetic order", "program": "dft", "known_error": "In our tests of HSE06 on 15 magnetic insulators, beside four in which it gave no value or didn't finish, the electronic permittivity was typically 6% from the measured one, and no crystal's mean error was much over 10%, except in two compounds of Eu, whose values were 20 and 51% too high."}, "notes": ["The indices and the reflectance, at normal incidence, hold well below the gap and above the vibrations, and the polarisability is by Clausius and Mossotti's relation. A single permittivity is a mean over directions, and the single index and the reflectance follow from the mean electronic permittivity. The principal indices are listed lowest first, and the birefringence is their spread.", "Tensors have x along a and y in the plane of a and b, and a Born tensor is that of the atom at its site's listed position, with a row for each direction of the field. An element's sites are numbered in the structure's order.", "The structure's stability wasn't tested in HSE06.", "The remaining notes are on the crystal's structure and ground state.", "The gap of a halide in r²SCAN+rVV10 is typically 25 to 35% too narrow, by our tests.", "r²SCAN+rVV10 can choose the wrong magnetic order, or give one to a crystal that really has none."], "caution": "The crystal's structure or ground state is in some doubt; see the notes after the results.", "values": {"electronic_permittivity": 3.13, "refractive_index": 1.77, "principal_refractive_indices": [1.757, 1.775, 1.778], "birefringence": 0.022, "reflectance_below_the_gap": 0.077, "electronic_polarisability_Å3_per_formula_unit": 27.5, "electronic_permittivity_tensor": [[3.1, 0, 0.03], [0, 3.15, 0], [0.03, 0, 3.15]], "born_charges_e": [{"site": "Ba1", "mean": 2.76, "tensor": [[2.55, -0.04, -0.03], [0.03, 2.97, 0.11], [0.04, 0.02, 2.76]]}, {"site": "Ba2", "mean": 2.75, "tensor": [[2.73, -0.08, 0.07], [-0.01, 2.62, -0.13], [0.02, -0.22, 2.9]]}, {"site": "Gd", "mean": 3.62, "tensor": [[3.52, -0.05, 0.07], [-0.08, 3.71, 0.24], [0.07, 0.18, 3.64]]}, {"site": "Cl1", "mean": -1.32, "tensor": [[-1.33, -0.25, 0.04], [-0.25, -1.39, -0.03], [0.03, -0.05, -1.23]]}, {"site": "Cl2", "mean": -1.3, "tensor": [[-1.28, -0.04, -0.22], [-0.01, -1.19, -0.02], [-0.21, -0.01, -1.42]]}, {"site": "Cl3", "mean": -1.32, "tensor": [[-1.16, 0.26, -0.12], [0.23, -2.0, -0.17], [-0.12, -0.2, -0.81]]}, {"site": "Cl4", "mean": -1.31, "tensor": [[-1.13, 0.11, 0.21], [0.11, -0.8, 0.01], [0.2, 0, -2.01]]}, {"site": "Cl5", "mean": -1.27, "tensor": [[-1.46, -0.2, -0.24], [-0.24, -1.22, 0.35], [-0.25, 0.34, -1.14]]}, {"site": "Cl6", "mean": -1.29, "tensor": [[-1.21, 0.01, 0.16], [0.01, -1.13, 0.06], [0.19, 0.07, -1.54]]}, {"site": "Cl7", "mean": -1.31, "tensor": [[-1.23, -0.15, 0.05], [-0.19, -1.55, 0.01], [0.03, 0, -1.15]]}]}, "structure": {"cell": {"a": 6.763, "b": 15.57, "c": 10.53, "beta": 90.66}, "sites": [["Ba", "4e", 0.2361, 0.0616, 0.3248], ["Ba", "4e", 0.2369, 0.7209, 0.4486], ["Gd", "4e", 0.2825, 0.1266, 0.7839], ["Cl", "4e", 0.0087, 0.242, 0.305], ["Cl", "4e", 0.0104, 0.1044, 0.5843], ["Cl", "4e", 0.2077, 0.5433, 0.2873], ["Cl", "4e", 0.2171, 0.143, 0.0361], ["Cl", "4e", 0.3582, 0.57, 0.6221], ["Cl", "4e", 0.4954, 0.6036, 0.9297], ["Cl", "4e", 0.4963, 0.727, 0.2014]], "relaxed_in": "r²SCAN+rVV10", "starting_structure": "a measured one from the Crystallography Open Database"}, "ground_state": {"method": "r²SCAN+rVV10", "program": "dft", "energy_above_hull_meV_per_atom": 0, "magnetic_order": "ferromagnetic", "kind_of_order_is_decided_in_this_method": false}, "notes_on_the_results": {"notes": ["The remaining notes are on the crystal's structure and ground state.", "Learned potentials relaxed some other structures of this formula and put them higher, and DFT didn't calculate them, so one may still be lower.", "The magnetic order is undecided, since the lowest states are too close to rank with confidence."]}, "run_times": {"this_property": ["HSE06 single point (40 atoms, 4 k-points, spin-polarised): 2.2 min on 16 vCPUs (Intel Xeon).", "HSE06 DFPT permittivity and Born charges with their ground state (40 atoms, 4 k-points, further k-points of its own for the field's response, spin-polarised): 27 min on 32 vCPUs (Intel Xeon).", "Together these used 15 vCPU-hours."]}}